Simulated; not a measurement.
{"formula": "Ge3Te2Se", "space_group": "P3m1", "property": "surface energy and band edges", "of": {"face": "(1 0 -1 3)", "terminations": ["Ge, with Te at 0.23 Å and GeSe at 0.94 Å beneath it as cut", "Te, with Ge at 0.23 Å and GeSe at 0.85 Å beneath it as cut"]}, "method": {"name": "r²SCAN+rVV10 on a slab", "program": "dft"}, "notes": ["The cut breaks 11.4 Ge–Te (2.80 to 3.21 Å) and 3.3 Ge–Se (2.67 to 3.11 Å) bonds per nm², for the two new faces together.", "The slab's two sides differ, so its energy and stress are their means, and any pair of numbers is in the order of the terminations.", "The slab is bare and stoichiometric. A learned potential (PET-OMat) chose its cut.", "The values leave out spin–orbit coupling.", "The remaining notes are on the crystal's structure and ground state.", "Without spin–orbit coupling, a narrow gap in r²SCAN+rVV10 of a compound of Sb, Te, Hg or Tl can be too wide as well as too narrow.", "With spin–orbit coupling a gap in r²SCAN+rVV10 is usually too narrow, so it needn't be nearer the real one than the gap without."], "caution": "Some of these results are doubtful; see the notes after them.", "structure": {"cell": {"a": 4.093, "c": 10.596}, "sites": [["Ge", "1a", 0, 0, 0], ["Ge", "1b", "1/3", "2/3", 0.309], ["Ge", "1c", "2/3", "1/3", 0.6558], ["Te", "1a", 0, 0, 0.4506], ["Te", "1b", "1/3", "2/3", 0.797], ["Se", "1c", "2/3", "1/3", 0.1179]], "relaxed_in": "r²SCAN+rVV10", "starting_structure": "a calculated one from the Open Quantum Materials Database", "slab": {"atoms": 42, "thickness_A": 17.5, "surface_cell": {"a": 4.09, "b": 15.15, "gamma": 82.2}}}, "values": {"mean_surface_energy_J_per_m2": null, "ionisation_energy_eV": null, "electron_affinity_eV": null}, "ground_state": {"method": "r²SCAN+rVV10", "program": "dft", "energy_above_hull_meV_per_atom": 45, "magnetic_order": "none"}, "notes_on_the_results": {"notes": ["As cut, the slab seems to have an electric field inside, from a polar cut or from charge that passes between its sides, and it wasn't relaxed. Another termination of this face needn't have one. Such a field tilts a slab's levels, and makes its energy depend on its thickness. So its figures are unreliable, and none is given as a value.", "The remaining notes are on the crystal's structure and ground state.", "Learned potentials relaxed some other structures of this formula and put them higher, and DFT didn't calculate them, so one may still be lower."], "on_the_method": {"known_error": "None applies, since it gives no value."}}, "run_times": {"this_property": ["The learned potential PET-OMat, first guess at the structure, which DFT may not use (6 atoms): 9 s on 4 vCPUs (AMD EPYC).", "The learned potential PET-OMat, screening and relaxations of candidate slabs, 6 runs (at most 128 atoms): from 28 s (1 face) to 2.9 min (13 faces) on 16 vCPUs, summing to 7.4 min.", "r²SCAN+rVV10 single point, 38 runs: from 12 s (12 atoms, 196 k-points, cell with vacuum) to 7.1 min (84 atoms, 35 k-points, cell with vacuum) on 16 vCPUs, summing to 71 min.", "r²SCAN+rVV10 single point, 8 runs: from 11 s (6 atoms, 196 k-points) to 57 s (12 atoms, 140 k-points) on 4 vCPUs (AMD EPYC), summing to 3.9 min.", "r²SCAN+rVV10 relaxation in a fixed cell, 6 runs (cell with vacuum): from 44 s (24 atoms, 18 k-points, 6 steps) to 2.7 min (72 atoms, 9 k-points, 7 steps) on 16 vCPUs (AMD EPYC), summing to 10 min.", "r²SCAN+rVV10 single point with band energies, 3 runs (cell with vacuum): from 78 s (36 atoms, 21 k-points, bands at 21 k-points) to 3.5 min (72 atoms, 12 k-points, bands at 14 k-points) on 16 vCPUs (AMD EPYC), summing to 8.0 min.", "r²SCAN+rVV10 single point with band energies (6 atoms, 144 k-points, bands at 1 k-point): 10 s on 4 vCPUs (AMD EPYC).", "HSE06 single point with band energies (6 atoms, 144 k-points, bands at 7 k-points): 41 s on 16 vCPUs (AMD EPYC).", "HSE06 single point (24 atoms, 8 k-points, cell with vacuum): 12 min on 16 vCPUs (AMD EPYC).", "HSE06 single point, 2 runs (48 atoms, 4 k-points, cell with vacuum): 2.1 to 2.2 min each on 16 vCPUs (AMD EPYC).", "Together these used 31 vCPU-hours.", "These runs were for 12 cuts of its faces together."]}}